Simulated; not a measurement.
{"formula": "Ru3Ir7", "space_group": "C2/m", "property": "relaxed structure and formation energy", "method": {"name": "r²SCAN", "program": "dft", "known_error": "On alloys and other crystals with few anions or none in our tests, it missed measured formation enthalpies by 0.05 eV per atom and volumes by 1.5% on average. Its competing phases and elements may have used any of our builds. Put on one zero, their energies agreed within 0.13 meV per atom in nine of ten, but about one magnetic run in fifty ended in another state."}, "notes": ["A learned potential took the relaxation's first steps, and DFT finished it. No distortion of lower symmetry was looked for, except any that an order of spins or orbitals brings, so the crystal may be unstable against one.", "The values with spin–orbit coupling rest on a further run, with no atom moved. All the others leave it out.", "The hull is built from a list of measured and predicted phases of these elements, in the same method. Most of those were relaxed by a learned potential and then loosely by DFT, which in a few left the potential's cell as it was.", "In our tests the cohesive energies of 22 transition metals missed by 0.4 eV per atom on average, and a compound carries its elements' errors in proportion.", "The states at the Fermi level are averaged over about 0.1 eV.", "A label such as Ru1 counts that element's sites, in the structure's order.", "The formation energy is relative to hcp Ru and fcc Ir.", "Our list of phases has no other structure of this formula, so none was compared."], "structure": {"cell": {"a": 13.795, "b": 3.822, "c": 5.408, "beta": 101.27}, "sites": [["Ru", "2a", 0, 0, 0], ["Ru", "4i", 0.2019, 0, 0.5986], ["Ir", "2c", 0, 0, 0.5], ["Ir", "4i", 0.2002, 0, 0.1019], ["Ir", "4i", 0.3993, 0, 0.6999], ["Ir", "4i", 0.4007, 0, 0.2004]], "relaxed_in": "r²SCAN", "before_relaxation": {"source": "a calculated one from the Alexandria database", "space_group": "C2/m", "cell": {"a": 13.919, "b": 3.851, "c": 5.45, "beta": 101.23}, "sites": [["Ru", "2a", 0, 0, 0], ["Ru", "4i", 0.2016, 0, 0.5987], ["Ir", "2c", 0, 0, 0.5], ["Ir", "4i", 0.2002, 0, 0.1017], ["Ir", "4i", 0.3993, 0, 0.6998], ["Ir", "4i", 0.4006, 0, 0.2005]]}}, "values": {"formation_energy_eV_per_atom": -0.039, "energy_above_hull_meV_per_atom": 5, "cohesive_energy_eV_per_atom": 6.91, "band_gap_eV": 0.0, "states_at_fermi_level_per_eV_per_atom": 0.83, "unenhanced_sommerfeld_coefficient_mJ_per_K2_per_mol_of_atoms": 1.95, "density_g_per_cm3": 19.58, "volume_Å3_per_atom": 13.98, "magnetic_order": "none", "formation_energy_with_spin_orbit_eV_per_atom": -0.047, "band_gap_with_spin_orbit_eV": 0.0, "states_at_fermi_level_with_spin_orbit_per_eV_per_atom": 0.81, "dimensions_of_bonding": 3, "is_polar": false, "nearest_neighbours_Å": {"Ru–Ru": 2.66, "Ru–Ir": 2.67, "Ir–Ir": 2.69}, "neighbours": {"Ru1": "12 Ir (6 at 2.70 and 6 at 2.71 Å) [cuboctahedron]", "Ru2": "2 Ru at 2.66 Å and 10 Ir at 2.67 to 2.73 Å [cuboctahedron]", "Ir1": "8 Ir (4 at 2.70 and 4 at 2.71 Å) and 4 Ru (2 at 2.70 and 2 at 2.73 Å) [cuboctahedron]", "Ir2": "5 Ru at 2.68 to 2.73 Å and 7 Ir (2 at 2.69, 3 at 2.71 and 2 at 2.72 Å) [cuboctahedron]", "Ir3": "5 Ru (1 at 2.67 and 4 at 2.71 Å) and 7 Ir (2 at 2.69, 1 at 2.70 and 4 at 2.71 Å) [cuboctahedron]", "Ir4": "4 Ru (2 at 2.70 and 2 at 2.73 Å) and 8 Ir (3 at 2.70, 3 at 2.71 and 2 at 2.72 Å) [cuboctahedron]"}, "lowest_mixture_of_other_formulas": [{"formula": "RuIr5", "space_group": "Cmmm", "share_of_atoms": 0.6, "formation_energy_eV_per_atom": -0.038, "structure_is_from": "Alexandria"}, {"formula": "RuIr", "space_group": "Pmma", "share_of_atoms": 0.4, "formation_energy_eV_per_atom": -0.052, "structure_is_from": "our own calculations"}], "energy_above_that_mixture_meV_per_atom": 5}, "notes_on_the_results": {"notes": ["The relaxed crystal is itself among the listed phases, one from Alexandria.", "No lower state came from starting with parallel or opposed spins."]}, "run_times": {"relaxation_and_ground_state": ["The learned potential PET-MAD, first guess at the structure, which DFT may not use (10 atoms): 8 s on 4 vCPUs (AMD EPYC).", "r²SCAN single point, 15 runs (10 atoms): from 7 s (240 k-points, light settings) to 42 s (240 k-points, spin-polarised, light settings) on 4 vCPUs, summing to 6.0 min.", "r²SCAN single point, 7 runs (spin-polarised, light settings): from 10 s (10 atoms, 240 k-points) to 44 s (20 atoms, 135 k-points) on 16 vCPUs, summing to 2.6 min.", "r²SCAN relaxation (10 atoms, 288 k-points, 5 steps): 12 s on 16 vCPUs (AMD EPYC).", "r²SCAN relaxation (10 atoms, 756 k-points, 4 steps): 4 s on one H100 GPU.", "r²SCAN single point with band energies (10 atoms, 360 k-points, bands at 432 k-points): 78 s on 4 vCPUs (Intel Xeon Platinum 8488C).", "r²SCAN single point with density of states (10 atoms, 144 k-points, 1,152-point k-mesh for the density of states): 14 s on 4 vCPUs (AMD EPYC 9R45).", "r²SCAN+SOC single point with density of states (10 atoms, 144 k-points, 1,152-point k-mesh for the density of states): 43 s on 16 vCPUs (Intel Xeon).", "Together these used 87 vCPU-minutes and 4 s of an H100."]}}